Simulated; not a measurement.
{"formula": "Rb2BaSnO4", "space_group": "I-4", "property": "band gap", "method": {"name": "HSE06, without phonons or spin–orbit coupling, but for the values that name the coupling", "program": "dft", "known_error": "In our tests on 31 oxides and halides of Zn, Cd, Ga, In, Ge, Sn or Sb, HSE06's gap was nearly always narrower than the measured one, by 0.55 eV on average."}, "notes": ["HSE06's band edges were sought on its k-mesh, at points where the ground state's bands lie at or near their edges, and where its own levels pointed to a narrower gap. So a place that symmetry doesn't fix is usually taken from those bands, and is only rough.", "The change that spin–orbit coupling makes to the gap is from HSE06 made self-consistent with it.", "Coordinates of k are in the reciprocal axes of the conventional cell."], "values": {"band_gap_eV": 3.95, "gap_type": "indirect", "valence_top_at": "near k = (0.5, 0, 0)", "conduction_bottom_at": "Γ", "least_direct_gap_eV": 4.05, "least_direct_gap_at": "Γ", "band_gap_with_spin_orbit_eV": 3.92, "least_direct_gap_with_spin_orbit_eV": 4.02}, "structure": {"cell": {"a": 6.432, "c": 8.854}, "sites": [["Rb", "2a", 0, 0, 0], ["Rb", "2c", 0, 0.5, 0.25], ["Ba", "2b", 0, 0, 0.5], ["Sn", "2d", 0, 0.5, 0.75], ["O", "8g", 0.1706, 0.2978, 0.6378]], "relaxed_in": "r²SCAN", "starting_structure": "a calculated one from the Alexandria database"}, "ground_state": {"method": "r²SCAN", "program": "dft", "energy_above_hull_meV_per_atom": 90, "band_gap_eV": 2.96, "band_gap_with_spin_orbit_eV": 2.94, "magnetic_order": "none"}, "run_times": {"this_property": ["HSE06 single point with band energies, 2 runs (8 atoms): 7 s (3×3×3 k-mesh, bands at 2 k-points) and 16 s (4×4×4 k-mesh, bands at 1 k-point) on 16 vCPUs (Intel Xeon).", "HSE06+SOC single point with band energies (8 atoms, 3×3×3 k-mesh, bands at 2 k-points): 78 s on 16 vCPUs (Intel Xeon).", "Together these used 27 vCPU-minutes."]}}